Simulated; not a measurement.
{"formula": "MgFeIr4Ga2", "space_group": "P4/mmm", "property": "magnetic moments under pressure", "method": {"name": "r²SCAN, from cells of slightly less and more volume with the shape and atoms relaxed, at 0 K", "program": "dft", "known_error": "In our tests of r²SCAN on three strongly magnetic metals, the net moment's fall with pressure was within 12% of the measured one in two of them, but three times too small in YFe₂, and in 29 crystals whose d ln m/d ln V was 1 or more, another meta-GGA found no magnetic order in half, and typically differed by a factor of two in the rest."}, "notes": ["The values leave out spin–orbit coupling.", "The remaining notes are on the crystal's structure and ground state.", "r²SCAN can give a metal moments that are too large, or that the real one lacks, and can choose the wrong order."], "values": {"log_moment_slope_with_log_volume": 0.29, "hydrostatic_bulk_modulus_GPa": 230}, "structure": {"cell": {"a": 4.276, "c": 6.046}, "sites": [["Mg", "1a", 0, 0, 0], ["Fe", "1d", 0.5, 0.5, 0.5], ["Ir", "4i", 0, 0.5, 0.257], ["Ga", "1b", 0, 0, 0.5], ["Ga", "1c", 0.5, 0.5, 0]], "relaxed_in": "r²SCAN", "starting_structure": "a calculated one from the Open Quantum Materials Database"}, "ground_state": {"method": "r²SCAN", "program": "dft", "energy_above_hull_meV_per_atom": 0, "magnetic_order": "ferromagnetic"}, "notes_on_the_results": {"notes": ["With 2% less and more volume (steps of 0.02 in ln V), and the shape and atoms relaxed, in the same magnetic order, the pressure changes by +4.83 and −4.38 GPa, which is a bulk modulus of 230 GPa. Each 1% of volume changes a by 0.32% and c by 0.35%.", "The integral of the spin density's size, which is 0.59 μB per atom, changes by −0.58% when squeezed and by +0.59% when stretched, so d ln m/d ln V is 0.29. The net moment changes by −0.011 and +0.011 μB per formula unit."]}, "run_times": {"this_property": ["r²SCAN relaxation in a fixed cell, 5 runs (8 atoms, 768 k-points, spin-polarised): from 13 s (1 step) to 19 s (3 steps) on 16 vCPUs (AMD EPYC), summing to 77 s."]}}